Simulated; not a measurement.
{"formula": "Cs2CaCdI6", "space_group": "P-3m1", "property": "band gap", "method": {"name": "HSE06, without phonons or spin–orbit coupling, but for the values that name the coupling", "program": "dft", "known_error": "In our tests on 31 oxides and halides of Zn, Cd, Ga, In, Ge, Sn or Sb, HSE06's gap was nearly always narrower than the measured one, by 0.55 eV on average."}, "notes": ["The change that spin–orbit coupling makes to the gap is from HSE06 made self-consistent with it."], "structure": {"cell": {"a": 8.308, "c": 7.176}, "sites": [["Cs", "2d", "1/3", "2/3", 0.2574], ["Ca", "1a", 0, 0, 0], ["Cd", "1b", 0, 0, 0.5], ["I", "6i", 0.1706, 0.8294, 0.7402]], "relaxed_in": "r²SCAN+rVV10", "starting_structure": "a calculated one from the Alexandria database"}, "values": {"band_gap_eV": 3.23, "gap_type": "direct", "valence_top_at": "Γ", "conduction_bottom_at": "Γ", "least_direct_gap_eV": 3.23, "band_gap_with_spin_orbit_eV": 2.98, "gap_type_with_spin_orbit": "indirect", "least_direct_gap_with_spin_orbit_eV": 3.06}, "ground_state": {"method": "r²SCAN+rVV10", "program": "dft", "energy_above_hull_meV_per_atom": 7, "band_gap_eV": 2.68, "band_gap_with_spin_orbit_eV": 2.49, "magnetic_order": "none"}, "run_times": {"this_property": ["HSE06 single point with band energies, 2 runs (10 atoms): 15 s (9 k-points, bands at 1 k-point) and 46 s (36 k-points, bands at 2 k-points) on 16 vCPUs (Intel Xeon).", "HSE06+SOC single point with band energies (10 atoms, 9 k-points, bands at 1 k-point): 67 s on 32 vCPUs (Intel Xeon).", "Together these used 52 vCPU-minutes."]}}